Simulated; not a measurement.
{"formula": "Nb4Ir5Ga", "space_group": "Pmmm", "property": "optical response and colour of a metal", "method": {"name": "r²SCAN", "program": "dft", "known_error": "In our tests on 21 metals, its reflectance near 633 nm missed the measured one by 4 percentage points in the median, but by 19 to 28 in copper, TiN and AuAl₂, and in an earlier test by 38 in VN."}, "notes": ["The spectrum is that of independent particles, without local fields or spin–orbit coupling. The free electrons' damping isn't calculated, but taken as 0.1 eV. The transitions between bands are smeared by 0.1 eV, and their lifetimes, which would smooth peaks and dips, are left out.", "A reflectance is a flat surface's at normal incidence, and the colour is that of its mirror reflection in daylight. They and ε are means over polarisations. The film is free-standing and has that mean ε, and the sunlight is AM1.5G. The sphere is far smaller than the wavelength, and a value for a range is a mean over photon energy.", "The lowest plasmon is taken as the first energy at which ε₁ rises through zero with an ε₂ under 2, or under 5 if that zero is sharp. The strongest peak of energy loss can lie far higher. Over 8 eV ε₁ often grazes zero, so the plasmon can be many eV wide, and another zero could have counted. Its energy hasn't been tested against measurement."], "structure": {"cell": {"a": 2.864, "b": 3.8, "c": 14.291}, "sites": [["Nb", "2q", 0, 0, 0.0982], ["Nb", "2q", 0, 0, 0.3024], ["Ir", "1f", 0.5, 0.5, 0], ["Ir", "2t", 0.5, 0.5, 0.2011], ["Ir", "2t", 0.5, 0.5, 0.4043], ["Ga", "1c", 0, 0, 0.5]], "relaxed_in": "r²SCAN", "starting_structure": "a calculated one from the Alexandria database"}, "values": {"unscreened_plasma_energy_of_free_electrons_eV": 5.79, "least_unscreened_plasma_energy_over_polarisations_eV": 3.65, "polarisation_of_plasmon_and_onset": "along a", "lowest_plasmon_eV": 13.53, "interband_onset_eV": null, "reflectance_percent": {"450 nm": 59, "550 nm": 57, "633 nm": 54, "650 nm": 53}, "permittivity_at_633_nm": {"ε1": 10, "ε2": 27}, "interband_ε2": {"0.5 eV": 81, "0.75 eV": 55, "1 eV": 33, "1.25 eV": 20, "1.5 eV": 15, "2 eV": 27, "3 eV": 23, "5 eV": 14}, "colour_CIELAB": {"L*": 80, "a*": -1, "b*": -2, "C*": 3}, "sunlight_absorbed_by_an_opaque_piece_percent": 37, "daylight_through_a_10_nm_film_percent": 14, "width_of_hyperbolic_range_eV": 0.0, "absorption_of_a_small_sphere_in_water_um2_per_um3": {"400 to 700 nm": 9.0, "700 to 1350 nm": 5.7}, "mean_interband_ε2_from_800_to_2500_nm": 38}, "ground_state": {"method": "r²SCAN", "program": "dft", "energy_above_hull_meV_per_atom": 69, "magnetic_order": "none"}, "notes_on_the_results": {"notes": ["The free electrons' plasma energy is 5.79 eV (7.0 along a, 6.2 along b and 3.7 along c). The plasmon is given for light polarised along a, where the crystal conducts best. That polarisation's ε₁ first rises through zero at 1.50 eV, but with an ε₂ of 12 that is too damped to count as a plasmon. The lowest zero that is sharp, or has little loss, is the plasmon at 13.53 eV.", "Up to 8 eV, the mean ε₂ of the transitions between bands has a local peak of 30 at 2.4 eV. For light polarised along a, the ε₂ of the transitions between bands is already over 1 at 0.3 eV, the lowest energy that is looked at, so no onset is given. A clear window, in which it stays under 1 just above the plasmon, is looked for only where the plasmon lies under 5 eV.", "At 633 nm, by axis, ε is 11 + 25i along a, 7.0 + 19i along b and 13 + 36i along c. Depending on the polarisation, it reflects 53% along a, 49% along b and 59% along c, a contrast of 11 points by the unrounded values.", "Between 0.5 and 5 eV, a small sphere of it in water absorbs with its most prominent peak at 1.47 eV, where its cross-section for each volume is 10 μm² per μm³ and ε is −2.2 + 12i for the polarisation that absorbs most. By 5 eV that cross-section has risen further, to 39. The sphere's plasmon needs ε₁ near −3.5 and a small ε₂.", "From 2.46 eV to 4.36 eV, ε₁ is negative for one polarisation and positive for another, and that is the widest of several such stretches. But to count as hyperbolic it has to be larger in size than ε₂ in both, and no such range is 0.05 eV wide. Within that stretch it comes nearest at 2.80 eV, where ε is −1.9 + 28i along a, 4.1 + 21i along b and −7.9 + 29i along c."]}, "run_times": {"this_property": ["r²SCAN single point with independent-particle optics (10 atoms, 396 k-points, 198-point k-mesh for the optics, 173 bands, k·p interpolation between the k-points): 2.2 min on 4 vCPUs (AMD EPYC)."]}}